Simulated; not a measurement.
{"formula": "Sc(HPO4)(H2PO4)·H2O", "space_group": "P2_1/c", "property": "spin–orbit splittings at the band edges", "method": {"name": "r²SCAN with spin–orbit coupling", "program": "dft", "known_error": "In our tests on 11 semiconductors with no atom heavier than tellurium, r²SCAN's split-off energies were typically 5% under the measured ones (in Carrier and Wei, arXiv:cond-mat/0403409), while its gaps are usually too narrow, and its spin splittings have had only one test against measurement (Sakano et al., arXiv:1205.3005)."}, "notes": ["The bands, and so the gap, were made self-consistent with spin–orbit coupling, with no atom moved.", "The crystal has an inversion, which with time reversal keeps every level twofold, so no band's spins are split.", "The remaining notes are on the crystal's structure and ground state.", "The gap in r²SCAN is typically 20 to 30% too narrow, by our tests."], "caution": "The crystal's structure or ground state is in some doubt; see the notes after the results.", "structure": {"cell": {"a": 5.343, "b": 8.965, "c": 14.812, "beta": 96.15}, "sites": [["Sc", "4e", 0.238, 0.0251, 0.3456], ["H", "4e", 0.1423, 0.4924, 0.3575], ["H", "4e", 0.2461, 0.1894, 0.9385], ["H", "4e", 0.2401, 0.7085, 0.0441], ["H", "4e", 0.3445, 0.1892, 0.177], ["H", "4e", 0.4205, 0.4992, 0.4016], ["P", "4e", 0.2254, 0.1634, 0.5627], ["P", "4e", 0.2827, 0.7574, 0.6914], ["O", "4e", 0.0432, 0.6169, 0.9269], ["O", "4e", 0.0881, 0.6251, 0.2082], ["O", "4e", 0.2538, 0.0363, 0.9104], ["O", "4e", 0.2372, 0.6122, 0.7396], ["O", "4e", 0.2444, 0.1978, 0.4588], ["O", "4e", 0.2598, 0.7106, 0.5879], ["O", "4e", 0.2923, 0.1833, 0.1096], ["O", "4e", 0.4176, 0.0455, 0.5918], ["O", "4e", 0.4482, 0.186, 0.2812]], "relaxed_in": "r²SCAN", "starting_structure": "a measured one from the Crystallography Open Database"}, "values": {"r²SCAN_gap_without_the_coupling_eV": 5.48, "r²SCAN_gap_with_the_coupling_eV": 5.48, "valence_top_at": "Γ", "conduction_bottom_at": "Γ", "valence_spin_splitting_meV": 0, "valence_spin_splitting_coefficient_α_eV_Å": 0, "conduction_spin_splitting_meV": 0, "conduction_spin_splitting_coefficient_α_eV_Å": 0}, "ground_state": {"method": "r²SCAN", "program": "dft", "energy_above_hull_meV_per_atom": 14, "magnetic_order": "none"}, "notes_on_the_results": {"notes": ["Without the coupling, neither edge is a threefold level that lies clear of the other bands, so no split-off energy is given.", "The remaining notes are on the crystal's structure and ground state.", "The crystal's relaxation moved far from the starting structure."]}, "run_times": {"this_property": ["r²SCAN+SOC single point with band energies (68 atoms, 16 k-points, with a search for the band edges over many further k-points): 47 s on 16 vCPUs (AMD EPYC)."]}}